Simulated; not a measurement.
{"formula": "NaHgScCl6", "space_group": "P-31c", "property": "relaxed structure and formation energy", "method": {"name": "r²SCAN+rVV10", "program": "dft"}, "notes": ["A learned potential took the relaxation's first steps, and DFT finished it. No distortion of lower symmetry was looked for, except any that an order of spins or orbitals brings, so the crystal may be unstable against one.", "The values with spin–orbit coupling rest on a further run, with no atom moved. All the others leave it out.", "The hull is built from a list of measured and predicted phases of these elements, in the same method. Most of those were relaxed by a learned potential and then loosely by DFT, which in a few left the potential's cell as it was.", "In our tests the cohesive energies of 22 transition metals missed by 0.4 eV per atom on average, and a compound carries its elements' errors in proportion.", "Our list of phases has no other structure of this formula, so none was compared.", "The gap of a halide in r²SCAN+rVV10 is typically 25 to 35% too narrow, by our tests."], "values": {"formation_energy_eV_per_atom": -1.857, "energy_above_hull_meV_per_atom": 20, "cohesive_energy_eV_per_atom": 3.41, "band_gap_eV": 3.27, "gap_is_direct": true, "least_direct_gap_eV": 3.27, "density_g_per_cm3": 3.54, "volume_Å3_per_atom": 25.06, "magnetic_order": "none", "formation_energy_with_spin_orbit_eV_per_atom": -1.853, "band_gap_with_spin_orbit_eV": 3.23, "least_direct_gap_with_spin_orbit_eV": 3.23, "dimensions_of_bonding": 3, "is_polar": false, "nearest_neighbours_Å": {"Sc–Cl": 2.5, "Hg–Cl": 2.67, "Na–Cl": 2.79}, "neighbours": {"Na": "6 Cl at 2.79 Å [NaCl₆ octahedron]", "Hg": "6 Cl at 2.67 Å [HgCl₆ octahedron, angles 82 to 93°]", "Sc": "6 Cl at 2.50 Å [ScCl₆ octahedron]", "Cl": "1 Sc at 2.50 Å, 1 Hg at 2.67 Å and 1 Na at 2.79 Å"}, "shortest_distances_of_other_pairs_Å": {"Hg–Sc": 3.81}, "lowest_mixture_of_other_formulas": [{"formula": "Na3ScCl6", "space_group": "P2_1/c", "share_of_atoms": 0.37, "formation_energy_eV_per_atom": -2.299, "structure_is_from": "the Materials Project"}, {"formula": "HgCl2", "space_group": "Pnma", "share_of_atoms": 0.333, "formation_energy_eV_per_atom": -0.845, "structure_is_from": "the Materials Project"}, {"formula": "ScCl3", "space_group": "R-3", "share_of_atoms": 0.296, "formation_energy_eV_per_atom": -2.51, "structure_is_from": "the Materials Project"}], "energy_above_that_mixture_meV_per_atom": 20}, "structure": {"cell": {"a": 6.594, "c": 11.982}, "sites": [["Na", "2b", 0, 0, 0], ["Hg", "2c", "1/3", "2/3", 0.25], ["Sc", "2d", "2/3", "1/3", 0.25], ["Cl", "12i", 0.021, 0.3632, 0.629]], "relaxed_in": "r²SCAN+rVV10", "before_relaxation": {"source": "a calculated one from the Alexandria database", "space_group": "P-31c", "cell": {"a": 6.714, "c": 12.483}, "sites": [["Na", "2b", 0, 0, 0], ["Hg", "2c", "1/3", "2/3", 0.25], ["Sc", "2d", "2/3", "1/3", 0.25], ["Cl", "12i", 0.0231, 0.3685, 0.6327]]}}, "notes_on_the_results": {"notes": ["Through its 6 Cl, Na shares corners with 6 Hg and 6 Sc. Through its 6 Cl, Hg shares edges with 3 Sc, and corners with 6 Na. Through its 6 Cl, Sc shares edges with 3 Hg, and corners with 6 Na.", "The formation energy is relative to bcc Na, solid Hg, hcp Sc (ferromagnetic in r²SCAN+rVV10, unlike the real metal; the moments lower that metal by about 40 meV per Sc atom) and Cl₂ molecules.", "No moments survive from a start with parallel spins.", "The band gap is direct, at Γ. The valence bands are as high at a point near k = (0.22, −0.11, 0.05), to within 0.01 eV. Here k is in the reciprocal axes of the conventional cell."], "on_the_method": {"known_error": "On compounds with a large volume per atom in our tests, it missed measured formation enthalpies by 0.06 eV per atom and volumes by 1.7% on average. Its competing phases and elements may have used any of our builds. Put on one zero, their energies agreed within 0.13 meV per atom in nine of ten, but about one magnetic run in fifty ended in another state."}}, "run_times": {"relaxation_and_ground_state": ["The learned potential PET-MAD, first guess at the structure, which DFT may not use (18 atoms): 16 s on 4 vCPUs (AMD EPYC).", "r²SCAN+rVV10 single point, 2 runs (18 atoms): 9 s (18 k-points) and 27 s (32 k-points, spin-polarised) on 4 vCPUs (Intel Xeon).", "r²SCAN+rVV10 single point (18 atoms, 144 k-points): 11 s on 16 vCPUs (Intel Xeon).", "r²SCAN+rVV10 relaxation (18 atoms, 32 k-points, 5 steps): 18 s on 16 vCPUs (Intel Xeon).", "r²SCAN+rVV10 single point with band energies, 2 runs (18 atoms, 32 k-points): 9 s (bands at 31 k-points) and 11 s (bands at 21 k-points) on 16 vCPUs (Intel Xeon).", "r²SCAN+rVV10+SOC single point with band energies (18 atoms, 18 k-points, bands at 8 k-points): 17 s on 16 vCPUs (Intel Xeon).", "Together these used 21 vCPU-minutes."]}}